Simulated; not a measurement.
{"material": "amorphous BTaO₄ on monolayer WS₂", "family": "amorphous insulators on monolayer channels", "design": {"channel": "WS2", "host": "Ta", "guest": "B", "share": 0.5, "nitrogen": 0}, "what": "one cell of amorphous BTaO₄", "formula": "Ta18B18O72", "method": "Quenched from the melt with the learned potential PET-MAD, which also gave the vibrations, and relaxed with its cell in r²SCAN (our DFT code). The gap with vibrations is from one snapshot, so its difference from the gap at rest is noisy. A gap is at Γ. It passes over one filled level for every 20 anions, and up to as many empty ones that are spread over fewer than ten atoms. The optical permittivity is from r²SCAN in VASP.", "check_against_measurements": {"summary": "This method failed its check, against 20 barriers for holes by photoemission on MoS₂ and WS₂ of one or more layers. A change of insulator was 1.31 eV off (root mean square), where 0.5 was allowed and predicting no change gives 1.28. The values were 1.0 eV off, and the worst, one each of TiO₂ and ZnO, 2.5 eV. Three changes of channel on silica were 0.95 eV off, against 0.57. Six conduction edges by internal photoemission were from 0.4 eV too low to 1.4 eV too high. These figures are from before hydrogen was tethered to the anions in the melt. The channel's gap, which the barrier for electrons subtracts, is unchecked, as are the density, the permittivity and the bonds.", "properties": {}}, "caveats": ["By our own rule, a cell is partly crystallised if its cations' strongest Bragg peak is over half a perfect crystal's. Glassy ones have 0.15 to 0.4 of it, and some lie between.", "The hybrid's gaps of these glasses can miss those of real films by about 2 eV either way. Silica's is 9.9 eV against a measured 8.9 (Afanas'ev and Stesmans, 2000)."], "quench_ps": 13.8, "partly_crystallised": false, "density_g_cm3": 5.007, "optical_permittivity_zz": 3.189, "gap_ev": {"r2scan": 4.204, "hse06": 5.322, "dielectric_dependent_pbe0": 6.702, "dielectric_dependent_pbe0_with_vibrations": 6.071}, "cations": {"B": {"anions_around": 3.0, "median_bond_angstrom": 1.368}, "Ta": {"anions_around": 5.556, "median_bond_angstrom": 1.948}}, "largest_force_left_ev_angstrom": 0.022, "structure_from_learned_potential": {"lattice_angstrom": [[11.677, 0.0, 0.0], [0.0, 11.677, 0.0], [0.0, 0.0, 11.677]], "sites_fractional": [["B", 0.628, 0.6016, 0.3253], ["O", 0.6207, 0.9181, 0.5301], ["O", 0.0561, 0.6079, 0.9873], ["B", 0.6722, 0.4464, 0.988], ["O", 0.4831, 0.569, 0.5203], ["O", 0.2179, 0.2911, 0.6612], ["O", 0.7301, 0.856, 0.8859], ["Ta", 0.5571, 0.4706, 0.6247], ["O", 0.6581, 0.3383, 0.7294], ["O", 0.0784, 0.1067, 0.4018], ["O", 0.4689, 0.9235, 0.3945], ["O", 0.6737, 0.0293, 0.2353], ["O", 0.5, 0.5597, 0.7509], ["O", 0.4069, 0.6587, 0.8961], ["Ta", 0.7943, 0.9278, 0.2379], ["B", 0.3404, 0.9835, 0.803], ["Ta", 0.1928, 0.7258, 0.2563], ["O", 0.3208, 0.3165, 0.857], ["B", 0.8272, 0.6871, 0.1135], ["Ta", 0.8502, 0.1462, 0.692], ["O", 0.9873, 0.838, 0.9419], ["B", 0.9974, 0.4933, 0.5803], ["Ta", 0.8614, 0.933, 0.9344], ["O", 0.5221, 0.2921, 0.1203], ["O", 0.2482, 0.2439, 0.3831], ["O", 0.7057, 0.5465, 0.6816], ["O", 0.7438, 0.6152, 0.3244], ["Ta", 0.7972, 0.3322, 0.4454], ["O", 0.6948, 0.1356, 0.7484], ["O", 0.6684, 0.4147, 0.5039], ["O", 0.9594, 0.3027, 0.4253], ["O", 0.1132, 0.8139, 0.1356], ["B", 0.4823, 0.9666, 0.9773], ["B", 0.2293, 0.38, 0.8908], ["O", 0.2445, 0.674, 0.4182], ["Ta", 0.1204, 0.7198, 0.5039], ["O", 0.8185, 0.9714, 0.5311], ["O", 0.7329, 0.2648, 0.3118], ["O", 0.7877, 0.2118, 0.5502], ["Ta", 0.2115, 0.4129, 0.1669], ["B", 0.504, 0.6743, 0.4764], ["O", 0.7271, 0.2015, 0.0974], ["B", 0.8241, 0.5519, 0.2683], ["Ta", 0.5099, 0.4568, 0.1341], ["Ta", 0.3603, 0.1399, 0.4056], ["Ta", 0.0804, 0.2568, 0.3221], ["O", 0.088, 0.4353, 0.6187], ["B", 0.3776, 0.6585, 0.0081], ["O", 0.2147, 0.418, 0.0018], ["O", 0.9495, 0.2262, 0.2151], ["Ta", 0.1269, 0.7511, 0.9867], ["Ta", 0.5783, 0.1485, 0.1643], ["B", 0.1498, 0.3767, 0.6979], ["O", 0.822, 0.6579, 1.0], ["Ta", 0.9156, 0.5263, 0.9683], ["O", 0.0651, 0.8778, 0.5195], ["O", 0.9287, 0.5178, 0.8088], ["O", 0.3942, 0.1508, 0.5579], ["O", 0.4469, 0.3582, 0.6331], ["O", 0.061, 0.7474, 0.3456], ["O", 0.74, 0.8618, 0.3777], ["O", 0.7007, 0.4347, 0.103], ["O", 0.8868, 0.448, 0.5837], ["O", 0.3092, 0.0863, 0.7624], ["O", 0.3213, 0.888, 0.7363], ["O", 0.4841, 0.1576, 0.3006], ["O", 0.2896, 0.9986, 0.3624], ["O", 0.8862, 0.2844, 0.7535], ["O", 0.7584, 0.452, 0.908], ["O", 0.1167, 0.4162, 0.3055], ["Ta", 0.363, 0.2345, 0.7165], ["O", 0.3895, 0.9794, 0.9103], ["O", 0.7844, 0.7848, 0.1541], ["O", 0.1901, 0.5834, 0.1905], ["O", 0.0143, 0.6022, 0.5379], ["O", 0.8451, 0.4415, 0.2941], ["O", 0.5749, 0.513, 0.27], ["O", 0.2036, 0.7479, 0.6431], ["O", 0.1793, 0.7886, 0.8389], ["O", 0.3306, 0.821, 0.2737], ["O", 0.89, 0.0427, 0.8242], ["O", 0.9178, 0.9822, 0.3192], ["O", 0.9831, 0.0917, 0.6127], ["O", 0.365, 0.412, 0.204], ["O", 0.8818, 0.6031, 0.1781], ["O", 0.2818, 0.72, 0.037], ["B", 0.2367, 0.8076, 0.7382], ["B", 0.7273, 0.9179, 0.4808], ["O", 0.1656, 0.2582, 0.173], ["O", 0.8476, 0.9892, 0.0801], ["O", 0.508, 0.0495, 0.0594], ["O", 0.9224, 0.3942, 0.0569], ["B", 0.5041, 0.6392, 0.8335], ["O", 0.434, 0.5977, 0.0905], ["B", 0.5237, 0.8709, 0.4839], ["B", 0.6217, 0.8103, 0.9007], ["Ta", 0.8221, 0.3077, 0.1707], ["B", 0.6208, 0.2254, 0.7553], ["O", 0.5653, 0.6847, 0.3771], ["O", 0.5601, 0.4627, 0.9696], ["O", 0.4768, 0.7734, 0.5318], ["O", 0.1471, 0.4111, 0.8111], ["B", 0.3623, 0.9079, 0.3426], ["O", 0.599, 0.7093, 0.8491], ["O", 0.5491, 0.8707, 0.9704], ["Ta", 0.982, 0.0047, 0.4755], ["Ta", 0.8022, 0.4376, 0.7357], ["O", 0.512, 0.2063, 0.7856]]}, "structure_after_r2scan": {"lattice_angstrom": [[11.772, -0.2, -0.144], [-0.2, 11.809, -0.377], [-0.144, -0.377, 10.999]], "sites_fractional": [["B", 0.6615, 0.6032, 0.3579], ["O", 0.6145, 0.9216, 0.5742], ["O", 0.066, 0.6179, 0.9817], ["B", 0.6749, 0.4605, 0.9929], ["O", 0.4808, 0.5661, 0.5154], ["O", 0.2102, 0.2912, 0.6494], ["O", 0.7426, 0.8349, 0.8496], ["Ta", 0.55, 0.462, 0.6158], ["O", 0.6482, 0.3445, 0.7305], ["O", 0.0894, 0.092, 0.3962], ["O", 0.4666, 0.9278, 0.4244], ["O", 0.6611, 0.0204, 0.2073], ["O", 0.493, 0.5448, 0.7561], ["O", 0.4038, 0.6495, 0.9135], ["Ta", 0.7743, 0.9263, 0.2437], ["B", 0.3434, 0.9968, 0.7783], ["Ta", 0.2037, 0.7201, 0.2543], ["O", 0.32, 0.3385, 0.8564], ["B", 0.8295, 0.6874, 0.1286], ["Ta", 0.8355, 0.1414, 0.6978], ["O", 0.0077, 0.8402, 0.9092], ["B", 0.9908, 0.4852, 0.5657], ["Ta", 0.8699, 0.9152, 0.9186], ["O", 0.5273, 0.2984, 0.1177], ["O", 0.2537, 0.2271, 0.3655], ["O", 0.7005, 0.5442, 0.67], ["O", 0.7765, 0.5986, 0.3579], ["Ta", 0.7909, 0.3158, 0.4351], ["O", 0.6823, 0.1468, 0.7554], ["O", 0.6599, 0.3958, 0.4907], ["O", 0.9489, 0.2666, 0.4131], ["O", 0.1289, 0.8271, 0.1379], ["B", 0.5071, 0.9777, 0.943], ["B", 0.225, 0.3914, 0.8922], ["O", 0.2318, 0.6952, 0.4323], ["Ta", 0.0928, 0.725, 0.4994], ["O", 0.8097, 0.9906, 0.5677], ["O", 0.7252, 0.2519, 0.2804], ["O", 0.7737, 0.2055, 0.5439], ["Ta", 0.2176, 0.405, 0.1821], ["B", 0.5199, 0.673, 0.4968], ["O", 0.7283, 0.1974, 0.0571], ["B", 0.8375, 0.5363, 0.2764], ["Ta", 0.5146, 0.46, 0.1485], ["Ta", 0.3651, 0.1312, 0.3942], ["Ta", 0.0794, 0.2381, 0.3125], ["O", 0.0795, 0.4303, 0.6061], ["B", 0.3718, 0.6468, 0.0304], ["O", 0.2131, 0.4274, 0.0121], ["O", 0.9491, 0.2167, 0.1875], ["Ta", 0.1357, 0.7641, 0.981], ["Ta", 0.589, 0.1596, 0.1535], ["B", 0.1429, 0.3758, 0.6879], ["O", 0.8467, 0.6845, 0.0066], ["Ta", 0.9234, 0.5389, 0.9698], ["O", 0.0319, 0.8801, 0.5223], ["O", 0.9261, 0.5262, 0.8], ["O", 0.3823, 0.1368, 0.5602], ["O", 0.4391, 0.3478, 0.613], ["O", 0.058, 0.7454, 0.3284], ["O", 0.7168, 0.891, 0.3969], ["O", 0.7065, 0.4286, 0.1056], ["O", 0.8797, 0.4362, 0.5671], ["O", 0.3035, 0.1023, 0.7836], ["O", 0.2905, 0.9162, 0.6957], ["O", 0.4935, 0.157, 0.2968], ["O", 0.302, 0.9871, 0.3333], ["O", 0.8671, 0.2895, 0.7574], ["O", 0.757, 0.4782, 0.9086], ["O", 0.1203, 0.3946, 0.3264], ["Ta", 0.3546, 0.2398, 0.7143], ["O", 0.4333, 0.963, 0.8463], ["O", 0.7721, 0.7652, 0.192], ["O", 0.1842, 0.5679, 0.214], ["O", 0.0035, 0.5915, 0.5229], ["O", 0.8566, 0.4257, 0.2894], ["O", 0.5927, 0.5303, 0.2841], ["O", 0.1629, 0.7563, 0.6593], ["O", 0.231, 0.8138, 0.859], ["O", 0.3524, 0.7988, 0.2838], ["O", 0.879, 0.0445, 0.8323], ["O", 0.8911, 0.006, 0.3296], ["O", 0.9831, 0.1176, 0.6225], ["O", 0.372, 0.4072, 0.2203], ["O", 0.8777, 0.5905, 0.1757], ["O", 0.2758, 0.7034, 0.0644], ["B", 0.2292, 0.8272, 0.7352], ["B", 0.7143, 0.9358, 0.5143], ["O", 0.1598, 0.2535, 0.1568], ["O", 0.8489, 0.9504, 0.0792], ["O", 0.5088, 0.0674, 0.0298], ["O", 0.9268, 0.3977, 0.0389], ["B", 0.4972, 0.6297, 0.8442], ["O", 0.4281, 0.5914, 0.1163], ["B", 0.5195, 0.8723, 0.5143], ["B", 0.6321, 0.81, 0.8847], ["Ta", 0.8299, 0.3019, 0.1408], ["B", 0.6106, 0.2349, 0.7599], ["O", 0.6157, 0.6857, 0.4302], ["O", 0.564, 0.4836, 0.98], ["O", 0.4744, 0.7694, 0.5457], ["O", 0.14, 0.4139, 0.8096], ["B", 0.3733, 0.8986, 0.347], ["O", 0.5897, 0.7054, 0.8525], ["O", 0.5839, 0.894, 0.9567], ["Ta", 0.9791, 0.019, 0.4823], ["Ta", 0.7948, 0.4394, 0.7287], ["O", 0.5027, 0.2194, 0.79]]}, "run_times": ["r²SCAN and HSE06 on the channel in our DFT code, 2 runs (3 to 12 atoms): 22 to 28 s each on 16 vCPUs (AMD EPYC, Intel Xeon).", "melt, quench and vibrations of the glass with PET-MAD, 6 runs (108 atoms): 2,777 to 2,928 s each on 4 vCPUs (AMD EPYC).", "r²SCAN relaxation of the glass in our DFT code, 6 runs (108 atoms): 196 to 463 s each on 16 vCPUs (AMD EPYC).", "levels of the glass in our DFT code, once with HSE06 and twice with dielectric-dependent PBE0, 6 runs (108 atoms): 207 to 938 s each on 16 vCPUs (AMD EPYC).", "melt and quench of the film with PET-MAD, 16 runs (132 atoms): 1,993 to 2,353 s each on 4 vCPUs (AMD EPYC).", "relaxation of the sheet on the film with PET-MAD and D3, 16 runs (168 atoms): 502 to 789 s each on 4 vCPUs (AMD EPYC).", "r²SCAN+rVV10 relaxation of the stack in our DFT code, 16 runs (168 atoms): 70 to 147 s each on 16 vCPUs (AMD EPYC, Intel Xeon)."]}